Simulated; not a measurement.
{"formula": "Ba3B6O11(OH)2", "space_group": "Pc", "property": "orbital make-up of the electronic states", "method": {"name": "r²SCAN, with Löwdin's projections of the states", "program": "our DFT code", "known_error": "In our tests on 61 crystals, our DFT code and VASP agreed within 0.05 eV on a centre and 1 point on a share nine times in ten, but another choice of orbitals often changes a share by 10 to 60% of itself, and typically moves a centre by 0.1 eV, or by 0.3 for an early metal's d and 0.7 for a metal's p."}, "notes": ["Our DFT code projects the states on free atoms' orbitals, made orthogonal by Löwdin's method, and our own script averages over energy, so counts and shares are approximate.", "A shell's centre is the mean energy of the middle 80% of its filled states, over all its element's atoms, and its marks are the means around their 10% and 90% points. Its count includes its share of the bonds, so a formally empty shell has one too.", "What a shell has below the lowest energy that is counted, as in the 2s bands of N, O and F, is left out, so its count can be short.", "Energies are from the valence-band top, and states are counted down to −12 eV, or −17 for Ba 5p. A shell may have gaps between its marks, so its centre is a mean and needn't be a level. Weight in a distant band can pull a mark far out, and the centre too.", "The shares of the highest filled and the lowest empty state are means over any states that are degenerate with them. Those within 0.3 eV can differ, since a flatter band nearby can outweigh that state.", "The rest of the states lies in shells that aren't named, such as most elements' outer s, or in no orbital, as between the atoms. At the lowest empty state it is so large that the named shells are a poor description. Most metals' empty p shells aren't projected on, so their neighbours' counts and shares take in part of that weight.", "The empty d shell of Ba is projected on for the shares, and not for the counts.", "The d shell of Ba is wide enough to take in part of the neighbours' states, so its weight in the filled states can be too high.", "These states are calculated without spin–orbit coupling, which would split Ba 5p.", "The remaining notes are on the crystal's structure and ground state.", "The gap in r²SCAN is typically 20 to 30% too narrow, by our tests."], "values": {"filled_shells": {"Ba 5p": {"electrons_per_atom": 5.9, "centre_eV": -10.54, "lower_mark_eV": -10.9, "upper_mark_eV": -9.2}, "H 1s": {"electrons_per_atom": 0.4, "centre_eV": -6.24, "lower_mark_eV": -8.2, "upper_mark_eV": -3.5}, "B 2p": {"electrons_per_atom": 1.1, "centre_eV": -5.25, "lower_mark_eV": -7.7, "upper_mark_eV": -2.5}, "O 2p": {"electrons_per_atom": 5.0, "centre_eV": -2.97, "lower_mark_eV": -7.2, "upper_mark_eV": -0.6}}, "shares_within_0.3_eV_of_the_valence_band_top_percent": {"O 2p": 96, "Ba 5d": 2, "the rest": 2}, "shares_within_0.3_eV_of_the_conduction_band_bottom_percent": {"Ba 5d": 68, "O 2p": 6, "B 2p": 4, "the rest": 21}, "shares_of_the_highest_filled_state_percent": {"O 2p": 97, "Ba 5d": 2, "the rest": 1}, "shares_of_the_lowest_empty_state_percent": {"Ba 5d": 33, "O 2p": 3, "B 2p": 2, "H 1s": 1, "the rest": 61}}, "structure": {"cell": {"a": 6.97, "b": 7.031, "c": 11.327, "beta": 90.2}, "sites": [["Ba", "2a", 0, 0.1451, 0], ["Ba", "2a", 0.2991, 0.2489, 0.673], ["Ba", "2a", 0.6217, 0.2318, 0.2899], ["H", "2a", 0.6217, 0.0653, 0.5855], ["H", "2a", 0.8641, 0.3762, 0.8223], ["B", "2a", 0.1699, 0.2573, 0.2894], ["B", "2a", 0.3118, 0.4958, 0.9304], ["B", "2a", 0.4893, 0.185, 0.9715], ["B", "2a", 0.6519, 0.4942, 0.0293], ["B", "2a", 0.8049, 0.2598, 0.6633], ["B", "2a", 0.9773, 0.3542, 0.4713], ["O", "2a", 0.0181, 0.2283, 0.3667], ["O", "2a", 0.1398, 0.4782, 0.5], ["O", "2a", 0.2106, 0.1375, 0.2011], ["O", "2a", 0.2852, 0.4189, 0.3098], ["O", "2a", 0.346, 0.2884, 0.9129], ["O", "2a", 0.4758, 0.4167, 0.4868], ["O", "2a", 0.494, 0.0041, 0.4645], ["O", "2a", 0.6261, 0.2838, 0.0374], ["O", "2a", 0.6713, 0.0932, 0.6664], ["O", "2a", 0.702, 0.4391, 0.6474], ["O", "2a", 0.8082, 0.4692, 0.4442], ["O", "2a", 0.9079, 0.2651, 0.7778], ["O", "2a", 0.9426, 0.2223, 0.5685]], "relaxed_in": "r²SCAN", "starting_structure": "a measured one from the Crystallography Open Database"}, "ground_state": {"method": "r²SCAN", "program": "our DFT code", "energy_above_hull_meV_per_atom": 0, "magnetic_order": "none"}, "notes_on_the_results": {"notes": ["The highest energy at which Ba 5p holds most of the states is −10.25 eV, and the next band begins 1.30 eV above that."]}, "run_times": {"this_property": ["Our DFT code, r²SCAN single point with density of states, 2 runs (48 atoms, 48 k-points, 320-point k-mesh for the density of states): 3.6 to 4.0 min each on 16 vCPUs (AMD EPYC).", "Of these, the runs added for the analysis of the shells (methods run: r²SCAN) used 65 vCPU-minutes.", "Of these, the runs added for the analysis of the band edges (methods run: r²SCAN) used 58 vCPU-minutes.", "A calculation may also rest on runs that weren't added for it."]}}